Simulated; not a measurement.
{"formula": "HfMoC2", "space_group": "R3m", "property": "phonon-limited electrical resistivity", "method": {"name": "An attempt at harmonic phonons and their coupling to the electrons by linear response in PBEsol, with spin–orbit coupling, and then at the Boltzmann equation, whose result our own script scales to the converged plasma energy", "program": "dft", "known_error": "In our tests on 16 heavy metals it gave 0.6 to 1.3 times the measured resistivities, and typically 0.85 times. Those runs had passed the checks that this one failed."}, "notes": ["The second relaxation has no spin–orbit coupling.", "It's in PBEsol since we don't run r²SCAN's linear response with spin–orbit coupling."], "caution": "Some of these results are doubtful; see the notes after them.", "structure": {"cell": {"a": 3.115, "c": 16.293}, "sites": [["Hf", "3a", 0, 0, 0], ["Mo", "3a", 0, 0, 0.1762], ["C", "3a", 0, 0, 0.427], ["C", "3a", 0, 0, 0.5855]], "relaxed_in": "r²SCAN", "starting_structure": "a calculated one from the Alexandria database"}, "values": {"resistivity_300K_microohm_cm": null}, "ground_state": {"method": "r²SCAN", "program": "dft", "energy_above_hull_meV_per_atom": 103, "magnetic_order": "none"}, "notes_on_the_results": {"notes": ["No value is given. It is a semimetal or a poor metal, with a plasma energy of 1.0 eV in PBEsol, whose few carriers depend too much on the functional and the mesh.", "The run's numbers follow all the same. They may be far off.", "The DFT code relaxed the crystal again in PBEsol, where its volume is 1.8% smaller. Linear response gave its harmonic phonons and their coupling to the electrons, with spin–orbit coupling, on a mesh that stands for a supercell 12 Å wide. The electrons' smearing of 0.4 eV, with which the phonons were calculated, can hide a weak charge-density wave. For the sums over the Fermi surface, the phonons and their coupling were interpolated onto a much denser mesh.", "By the Boltzmann equation, phonons give a perfect crystal 33.7 μΩ cm at 300 K, as the inverse of its mean conductivity. It is 25.2 in the plane of a and b, and 105 along c.", "Carriers, in PBEsol: a plasma energy of 1.01 eV, 0.04 states per eV per atom at the Fermi level, and a root mean square speed of 0.34 × 10⁶ m/s. The plasma energy is a root mean square over directions. It is 1.15 in the plane of a and b, and 0.642 along c.", "Scattering: λ = 0.04, and λ_tr = 0.05 with each collision counted by how much it turns the current. Half of λ_tr comes from phonons under 63.2 meV. The lifetime, by Drude's formula, is 142 fs.", "In μΩ cm, the resistivity is 1207 λ_tr over the square of the plasma energy in eV, times 0.71 for how fully 300 K excites the phonons, and times 0.82 for the rest: the current favours the states that scatter least, and the bands change within kT of the Fermi level. With only the temperature and the phonons' excitation changed, as in Ziman's formula, it rises by 0.523% per K at 300 K, and falls to 2.34 μΩ cm at 77 K, where that formula errs high. Half of the resistivity at 77 K comes from phonons under 17.2 meV.", "The mean free path, weighted by the current, is 86.0 nm. A square wire 8 nm wide along the best of three directions at right angles would have 170 μΩ cm, if its walls scatter every electron diffusely. That isn't converged, so it isn't among the values.", "By Drude's formula, the resistivity is scaled from the plasma energy on the Fermi surface's mesh to the converged one. The mean free path isn't scaled, and its change with the mesh isn't given. With an eighth of the points on the mesh for the Fermi surface, the resistivity comes out 5% lower, and changes by up to 19% along single directions, and the wire's differs by 60%. That is usually mostly the coarser mesh's own error, and no error bar. The density of states on the mesh for the Fermi surface is 3% below the converged one, so λ is probably about as much too low. The figure that is given for the states at the Fermi level is the converged one, and not the mesh's. The phonons' own mesh wasn't refined."]}, "run_times": {"this_property": ["PBEsol single point (4 atoms, 256 k-points): 5 s on 4 vCPUs (Intel Xeon).", "PBEsol relaxation (4 atoms, 864 k-points, 6 steps): 13 s on 4 vCPUs (Intel Xeon).", "PBEsol relaxation (4 atoms, 5,324 k-points, 4 steps): 15 s on 16 vCPUs (Intel Xeon).", "PBEsol+SOC DFPT electron–phonon coupling with its ground state, Boltzmann resistivity and Eliashberg equations (4 atoms, 864 k-points, 32-point q-mesh, 10,976-point fine k- and q-mesh): 81 min on 60 vCPUs (Intel Xeon).", "Together these used 81 vCPU-hours."]}}